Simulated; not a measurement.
{"formula": "Cs2W3O9(TeO3)", "space_group": "P6_3", "property": "the elastic constants, and the bulk, shear and Young's moduli, in a hybrid", "method": {"name": "small strains in a hybrid, starting from the crystal as relaxed in B3LYP", "program": "dft", "run_in": "B3LYP", "as_run": ["The DFT code strained the relaxed crystal in B3LYP. Its stresses are corrected for a coarse k-mesh by runs of r²SCAN."], "by_quantity": ["bulk modulus: B3LYP, Hill's mean"], "in_general": "The crystal is strained slightly along each independent direction, in the hybrid that relaxed it and its own magnetic order. Each cell's atoms are relaxed on a coarse k-mesh, and r²SCAN's change of stress on a fine one corrects for that, except in a magnetic or correlated insulator, or where a strain nearly closes r²SCAN's gap. The moduli are Hill's means at 0 K. The DFT code relaxes the crystal and each strained cell's atoms, and gives the stresses. Our own scripts combine them and fit the constants."}, "notes": ["The DFT code strained the relaxed crystal in B3LYP. Its stresses are corrected for a coarse k-mesh by runs of r²SCAN."], "caution": "Some of these results are doubtful; see the notes after them.", "structure": {"cell": {"a": 7.392, "c": 13.063}, "sites": [["Cs", "2b", "1/3", "2/3", 0], ["Cs", "2b", "1/3", "2/3", 0.3716], ["W", "6c", 0.1453, 0.3377, 0.6731], ["Te", "2a", 0, 0, 0.4455], ["O", "6c", 0.0905, 0.548, 0.6387], ["O", "6c", 0.1214, 0.2467, 0.179], ["O", "6c", 0.129, 0.8676, 0.5126], ["O", "6c", 0.1889, 0.3824, 0.8039]], "relaxed_in": "B3LYP", "starting_structure": "a measured one from the Crystallography Open Database"}, "values": {"bulk_modulus_in_GPa": 47, "shear_modulus_in_GPa": 22, "Young's_modulus_in_GPa": 58}, "notes_on_the_results": {"notes": ["Elastic constants in GPa (atoms relaxed under strains of about 1%, x along a and y in the plane of a and b): C₁₁ = 134, C₁₂ = 60.0, C₁₃ = 22.8, C₃₃ = 39.5, C₄₄ = 12.4.", "A polycrystal, by Hill's mean: bulk modulus 47.1 GPa, shear modulus 22.3 GPa, Young's modulus 57.7 GPa, Poisson's ratio 0.30. The crystal is so anisotropic that the mean is only a rough guide, since Reuss's and Voigt's bounds put the bulk modulus between 36.5 and 57.7 GPa and the shear modulus between 18.7 and 25.9 GPa.", "Held at the hybrid's lattice and not its own, and with its atoms relaxed, r²SCAN gives a bulk modulus of 40.5 GPa and a shear modulus of 20.0 GPa."]}, "run_times": {"this_calculation": ["r²SCAN relaxation in a fixed cell for the elastic constants, 5 runs (36 atoms, 48 k-points): from 26 s (6 steps) to 2.9 min (8 steps) on 16 vCPUs, summing to 7.8 min.", "B3LYP relaxation in a fixed cell for the elastic constants, 4 runs (36 atoms, 4 k-points): from 26 s (4 steps) to 44 s (6 steps) on 16 vCPUs, summing to 2.1 min.", "r²SCAN single point for the elastic constants, 5 runs (36 atoms): from 17 s (4 k-points) to 58 s (48 k-points) on 4 vCPUs (Intel Xeon), summing to 2.3 min.", "r²SCAN single point for the elastic constants, 3 runs (36 atoms, 48 k-points): 9 to 45 s each on 16 vCPUs, summing to 89 s.", "Together these used 3.2 vCPU-hours."]}}